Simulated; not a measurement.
{"property": "XPS core-level shifts at a defect", "host": "zinc-blende CdTe", "formula": "CdTe", "space_group": "F-43m", "defect": "Na on a site of Cd next to an interstitial H", "symbol": "Na_Cd–H_i(0)", "charge": 0, "series": ["Core-level shifts of Na in zinc-blende CdTe", "Core-level shifts of the host's atoms around a guest on a site of Cd next to an interstitial H in zinc-blende CdTe"], "method": "Every value is calculated by DFT, and not measured, in the plane-wave PAW program VASP 6.6.1. The cell has 216 sites, on a lattice from r²SCAN in our DFT code, with one mean-value k-point, a cutoff of 320 eV, a finer grid for the density than usual and the PAW files Cd, H, Na_pv and Te_GW. The start is the lowest state of this charge in an earlier search of many sites, shapes and spins, in r²SCAN and HSE06. Its relaxation is in the meta-GGA r²SCAN, as a closed shell. That state's bonds, charges and core levels are used to choose at most three atoms, within 5.5 Å of the defect. On that structure, r²SCAN, the screened hybrid HSE06 and the GGA PBEsol give each one's binding energy as the difference of two total energies (ΔSCF), without and with a whole core hole. Its electron leaves the cell, the valence electrons relax, and the atoms and the other core electrons are held. The hole has no spin, and there is no spin–orbit coupling. Such an energy holds a constant of the PAW file, so only its shift is given, from a reference in the same supercell. Our own code aligns each cell with the perfect one by its far atoms' core levels, and takes out the potential of a charged defect's images, as Kumagai and Oba's point charges (Phys. Rev. B 89, 195205) in the crystal's calculated static permittivity. Bader charges are from critic2, with the smooth valence density summed in the whole density's basins, so they can differ from all-electron ones. The warm-ups start from neutral atoms' density, which in a charged cell draws a harmless warning from VASP's mixer (BRMIX).", "definitions": "A positive shift is to a higher binding energy. It's that between two peaks of one sample, with one Fermi level, in the limit of few defects. A defect that moves the Fermi level also moves all the peaks together, which isn't counted. A charged defect's own potential is counted, with no screening by free carriers or by a nearby defect of the other sign. The initial-state part is from the Kohn–Sham core level in the ground state, and the screening part is the rest, which is negative where the electrons screen the hole better than at the reference. The final state is the one that an SCF with a closed shell reached, and there are no satellites, widths or intensities. Few atoms lie beside a dilute defect, so a shift doesn't show that its peak could be seen. A small v is a vacancy.", "lab_check": "This method missed its lab check, whose mark was a mean miss of 25%. On 36 shifts of a host's atom with one or two known bonds changed, r²SCAN's mean miss was 0.63 eV, or 56% of the measured shifts' mean size (59% in HSE06 and 52% in PBEsol). Of the 34 that were measured at 0.3 eV or more, it gave 33 the right sign and 1 almost no shift, but it gave the smaller shift of Si–H in silicon the wrong sign. All are lines of O, C, Si, Ge or As, so no metal's line was checked, and none was measured at a lone defect in a bulk crystal. They are of the same bond at a surface, at an interface or in a film, where its strain, screening and charge differ. Our shift was too large in 13 of the 14 where our defect was charged (mostly O–H), and too small in 15 of the 22 where it was neutral. On 6 shifts between two forms of a guest, mostly in heavily doped or implanted samples, r²SCAN's mean miss was 2.55 eV (89%), with every sign right. Most of that miss is from two shifts in SiO₂ between forms of opposite charge, which it made about 2.5 times too large.", "known_error": "In our tests in r²SCAN, a cell about twice as large moved 35 shifts at 16 charged defects by a mean 0.02 eV (1.5% of their mean size) and at most 0.08, and 12 shifts at 6 neutral ones by a mean 0.04 eV (6%) and at most 0.15, at a deep defect in silicon. A cutoff of 600 eV with harder PAW files for the light elements moved 20 shifts by a mean 0.01 eV (0.7%). Like atoms' core levels in the perfect cells differ by up to 0.04 eV, and mostly by under 0.01, so a shift of under 0.1 eV means little. Searching 61 defects again, with three times the random moves, found a lower state at 7 of their 183 stable charges (4%).", "notes": ["H has no core level."], "lines": [{"line": "Na 1s", "atom": "Na1", "which": "the defect's own Na", "neighbours_in_r²SCAN": "6 Te at 2.98 to 3.62 Å and 3 Cd at 3.28 Å", "Bader_charge_in_r²SCAN_e": 0.83, "against": "the line of Na_Cd(-1) in the same crystal", "shift_eV": {"r²SCAN": 1.12, "HSE06": 1.1, "PBEsol": 0.97}, "agreement_between_methods": "The three methods agree on the sign. They span 0.15 eV, or 14% of their mean size.", "parts_in_r²SCAN_eV": {"initial_state": 1.05, "screening": 0.07}, "alignment_and_images_included_in_r²SCAN_eV": 0.19, "reference_sites_in_r²SCAN": [{"neighbours": "4 Te at 2.95 to 2.96 Å", "Bader_charge_e": 0.81}]}, {"line": "Te 3d", "atom": "Te3", "which": "a Te that is bonded to H, and is on or near a site of its own, 1.7 Å from the nearest part of the defect", "neighbours_in_r²SCAN": "1 H at 1.66 Å and 3 Cd at 2.92 Å", "Bader_charge_in_r²SCAN_e": -0.12, "against": "the line of Te in the perfect crystal", "shift_eV": {"r²SCAN": 0.96, "HSE06": 0.97, "PBEsol": 0.82}, "agreement_between_methods": "The three methods agree on the sign. They span 0.15 eV, or 16% of their mean size.", "parts_in_r²SCAN_eV": {"initial_state": 0.62, "screening": 0.34}, "alignment_and_images_included_in_r²SCAN_eV": 0.0, "reference_sites_in_r²SCAN": [{"neighbours": "4 Cd at 2.84 Å", "Bader_charge_e": -0.61}]}, {"line": "Cd 3d", "atom": "Cd9", "which": "the Cd whose bonds the defect changes most, or one of several such, which is on or near a site of its own, 3.3 Å from the nearest part of the defect", "neighbours_in_r²SCAN": "4 Te at 2.79 to 2.91 Å and 1 Na at 3.28 Å", "Bader_charge_in_r²SCAN_e": 0.56, "against": "the line of Cd in the perfect crystal", "shift_eV": {"r²SCAN": 0.0, "HSE06": 0.0, "PBEsol": 0.0}, "agreement_between_methods": "The three methods agree that it's within 0.1 eV of zero. They span 0.00 eV.", "parts_in_r²SCAN_eV": {"initial_state": 0.01, "screening": -0.01}, "alignment_and_images_included_in_r²SCAN_eV": 0.0, "reference_sites_in_r²SCAN": [{"neighbours": "4 Te at 2.84 Å", "Bader_charge_e": 0.61}]}], "structure_in_r²SCAN": {"shape": "One Na lies between the sites, with 6 Te at 2.98 to 3.62 Å, 3 Cd at 3.28 Å and 1 H at 3.58 Å. One H lies between the sites, with 1 Te at 1.66 Å. A 4-fold site of Cd is empty, 2.15 Å from the Na and 1.43 Å from the H. Those two atoms are 3.58 Å apart.", "largest_force_eV_per_Å": 0.03, "triplet_above_the_closed_shell_at_this_structure_and_k_point_eV": 1.67, "nearest_and_most_shifted_atoms": {"columns": "atom, x, y and z (Å from the defect's middle), Bader charge (e), and initial-state shift (eV; Cd 3d, Na 1s and Te 3d) from its own site in the perfect crystal, or for one of the defect's own atoms from its reference", "rows": ["Na1 1.104 1.101 -1.100 +0.83 +1.05", "H2 -0.965 -0.964 0.963 -0.15 –", "Te3 -1.925 -1.925 1.925 -0.12 +0.62", "Te4 -1.828 1.479 -1.480 -0.71 -0.45", "Te5 1.484 -1.832 -1.484 -0.71 -0.45", "Te6 1.485 1.485 1.833 -0.71 -0.45", "Cd7 3.184 3.186 0.346 +0.56 +0.01", "Cd8 -0.346 3.182 -3.182 +0.56 +0.01", "Cd9 3.184 -0.346 -3.185 +0.56 +0.01", "Te10 4.682 1.483 -1.482 -0.66 +0.00", "Te11 1.482 4.683 -1.482 -0.66 +0.00", "Te12 1.483 1.481 -4.682 -0.66 +0.00", "Cd13 -0.009 -3.479 3.479 +0.60 +0.12", "Cd14 -3.482 -3.480 0.008 +0.60 +0.12", "Cd15 -3.482 -0.009 3.480 +0.60 +0.12", "Cd16 -3.402 3.175 0.086 +0.61 -0.10", "Cd17 -0.086 -3.405 -3.177 +0.61 -0.10"]}, "references": {"Na_Cd(-1)": "One Na lies on a 4-fold site of Cd, with 4 Te at 2.95 to 2.96 Å."}, "primitive_cell_Å": ["3.2787 -3.2787 0.0000", "-3.2787 0.0000 -3.2787", "3.2787 3.2787 0.0000"], "supercell_matrix": [[-3, -6, -3], [-3, 0, 3], [-3, 0, -3]], "nearest_image_Å": 19.7}, "run_times": ["r²SCAN relaxation in VASP, with core levels and a triplet's single point, 2 runs (216 to 217 atoms): 4,676 to 6,689 s each on 16 vCPUs (AMD EPYC, Intel Xeon).", "r²SCAN relaxation of the perfect cell in VASP, with core levels (216 atoms): 1,963 s on 16 vCPUs (AMD EPYC).", "r²SCAN single point in VASP, and its Bader charges in critic2, 3 runs (216 to 217 atoms): 1,507 to 2,467 s each on 16 vCPUs (AMD EPYC, Intel Xeon).", "r²SCAN single points without a core hole and with each, in VASP, from a semilocal warm-up, 4 runs (216 to 217 atoms): 1,756 to 3,331 s each on 16 vCPUs (AMD EPYC, Intel Xeon).", "HSE06 single point without a core hole, in VASP, from a semilocal warm-up, 3 runs (216 to 217 atoms): 5,219 to 6,345 s each on 16 vCPUs (AMD EPYC, Intel Xeon).", "HSE06 single point with a core hole, in VASP, from a semilocal warm-up, 6 runs (216 to 217 atoms): 4,529 to 10,576 s each on 16 vCPUs (AMD EPYC, Intel Xeon).", "PBEsol single points without a core hole and with each, in VASP, from a semilocal warm-up, 4 runs (216 to 217 atoms): 1,338 to 2,446 s each on 16 vCPUs (AMD EPYC, Intel Xeon).", "PBEsol single point without a core hole, in VASP, from a semilocal warm-up (216 atoms): 635 s on 16 vCPUs (Intel Xeon)."]}